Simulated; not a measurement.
{"formula": "SrTaO2N", "space_group": "I4/mcm", "property": "electronic permittivity and Born charges", "method": {"name": "HSE06 perturbation theory, with the ions held, on the structure from r²SCAN", "program": "dft", "known_error": "In our tests of HSE06 on 19 crystals without moments, the electronic permittivity was typically 2% from the measured one, and at worst 35% too low."}, "notes": ["Those differ slightly, which adds to the error of any difference between the runs, and can by itself fail a check.", "The indices and the reflectance, at normal incidence, hold well below the gap and above the vibrations, and the polarisability is by Clausius and Mossotti's relation. A single permittivity is a mean over directions, and the single index and the reflectance follow from the mean electronic permittivity. The principal indices are listed lowest first, and the birefringence is their spread.", "Tensors have x along a and y in the plane of a and b, and a Born tensor is that of the atom at its site's listed position, with a row for each direction of the field.", "The values leave out spin–orbit coupling.", "The remaining notes are on the crystal's structure and ground state.", "A real form can lie above another if it is made at high pressure or temperature. DFT can also misrank two forms, as r²SCAN puts rutile above anatase, and hcp Co above bcc.", "The gap in r²SCAN is typically 20 to 30% too narrow, by our tests."], "caution": "Some of these results are doubtful; see the notes after them.", "structure": {"cell": {"a": 5.621, "c": 8.191}, "sites": [["Sr", "4b", 0, 0.5, 0.25], ["Ta", "4c", 0, 0, 0], ["O", "8h", 0.2026, 0.7026, 0], ["N", "4a", 0, 0, 0.25]], "relaxed_in": "r²SCAN", "starting_structure": "a calculated one from the Materials Project"}, "values": {"electronic_permittivity": 6.5, "refractive_index": 2.55, "principal_refractive_indices": [2.284, 2.284, 3.013], "birefringence": 0.73, "reflectance_below_the_gap": 0.191, "electronic_polarisability_Å3_per_formula_unit": 10.0, "electronic_permittivity_tensor": [[5.21, 0, 0], [0, 5.21, 0], [0, 0, 9.08]], "born_charges_e": [{"site": "Sr", "mean": 2.43, "tensor": [[2.56, 0, 0], [0, 2.56, 0], [0, 0, 2.18]]}, {"site": "Ta", "mean": 8.93, "tensor": [[7.2, -0.64, 0], [0.64, 7.2, 0], [0, 0, 12.37]]}, {"site": "O", "mean": -3.33, "tensor": [[-3.65, 1.9, 0], [1.9, -3.65, 0], [0, 0, -2.67]]}, {"site": "N", "mean": -4.7, "tensor": [[-2.45, 0, 0], [0, -2.45, 0], [0, 0, -9.21]]}]}, "ground_state": {"method": "r²SCAN", "program": "dft", "energy_above_hull_meV_per_atom": 48, "magnetic_order": "none"}, "notes_on_the_results": {"notes": ["Where the gap without exact exchange is narrow or closed, as it is here, HSE06's electronic permittivity can be far off.", "The structure's stability wasn't tested in HSE06. In r²SCAN a vibration at Γ is imaginary, at 256i cm⁻¹.", "The remaining notes are on the crystal's structure and ground state.", "The crystal lies 48 meV per atom above another structure of this formula, one from the Materials Project in space group Pmc2_1."]}, "run_times": {"this_property": ["HSE06 single point (10 atoms, 75 k-points): 11 s on 16 vCPUs (AMD EPYC).", "HSE06 DFPT permittivity and Born charges with their ground state (10 atoms, 75 k-points): 5.3 min on 16 vCPUs (AMD EPYC).", "HSE06 DFPT permittivity and Born charges with their ground state (10 atoms, 6×6×6 k-mesh, 6×6×6 k-mesh for the field's response in a reduced basis, 1,200-point k-mesh for the sum of the electric susceptibility, 3×3×3 k-mesh for the exact exchange in that response): 9.0 min on 32 vCPUs (AMD EPYC).", "r²SCAN DFPT permittivity and Born charges with their ground state (10 atoms, 75 k-points): 62 s on 4 vCPUs (AMD EPYC).", "r²SCAN DFPT permittivity and Born charges with their ground state (10 atoms, 200 k-points, 8×8×8 k-mesh for the density and further k-points of its own for the field's response): 27 s on 16 vCPUs (AMD EPYC).", "Together these used 6.4 vCPU-hours."]}}